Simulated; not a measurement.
{"molecule": "IrCl3Br", "what": "How bromotrichloroiridium ionises, takes up an electron and breaks into ions, in the gas", "formula": "BrCl3Ir", "about": "Each species is calculated as one molecule in vacuum, in its lowest form found. Molecules are chosen to fill series, and some have never been made.", "series": ["The ions of MCl3Br, in the gas", "The ions of IrCl3X, in the gas", "The ions of IrClₙBr, in the gas", "The ions of IrCl₄₋ₙBrₙ, in the gas", "Ions by the loss of Cl from MCl3Br, in the gas", "Ions by the loss of Cl from IrCl3X, in the gas", "Ions by the loss of Cl from IrClₙBr, in the gas", "Ions by the loss of Cl from IrCl₄₋ₙBrₙ, in the gas", "Ions by the loss of Br from MCl3Br, in the gas", "Ions by the loss of X from IrCl3X, in the gas", "Ions by the loss of Br from IrClₙBr, in the gas", "Ions by the loss of Br from IrCl₄₋ₙBrₙ, in the gas"], "method": {"program": "PySCF 2.15.1, with density fitting. Our own code converges most of its orbitals, by direct minimisation, moves the atoms, and does some of its sums in a faster order.", "structures": "Relaxed in ωB97X-D3(BJ) and def2-TZVP (def2-SVP on C and H past 12 atoms), with core potentials beyond Kr, and with diffuse s and p functions for an anion. Differences of its forces gave the harmonic vibrations. Hirshfeld's charges and spins rest on spherical, spin-restricted Hartree–Fock atoms in their ground configurations, with fractional fillings.", "search": "A neutral's shapes, conformers and spins were searched with the learned potential OrbMol-v2, and then with DFT. Each ion was relaxed in its likely spins, first in def2-SVP, from the neutral's structure, from forms that the potential proposed and, with up to 8 atoms, from stretched and bent ones. It's the lowest form that any start reached, even if its bonds changed. Other isomers weren't searched for, and may lie lower.", "energies": "Differences of single points on those structures, with all electrons and scalar relativity (X2C), in x2c-TZVPPall with diffuse s, p and d functions (on H, x2c-TZVPall with a diffuse s). Each electronic state is the lowest found in ωB97X-D3(BJ), and the other methods start from it. Open shells are unrestricted, and so is a singlet where that was found to lower it. The main method is ωB97M-V, whose VV10 term is added after convergence, and B2GP-PLYP is a double hybrid. Each species has the spin that is lowest in ωB97M-V, unless all three other functionals put another lower. PBE0, and r²SCAN more so, tend to spread a hole or an extra electron too widely, which makes such ions too stable. An anion counts only if it holds its electron, in ωB97M-V and at its own structure, since the energy of one that doesn't depends on the basis.", "CCSD(T)": "On BHandHLYP's determinant of the same state, in x2c-QZVPPall with diffuse s to f functions (on H, x2c-TZVPPall with diffuse s and p). The empty orbitals are cut to the natural ones with fillings over about 10⁻⁴, and MP2 adds the rest. The valence is correlated, with the outer core of groups 1 to 12 and the filled d shell of groups 13 and 14. It isn't extrapolated to a complete basis.", "shared_terms": "Every method's value includes the same spin–orbit shift, from two-component X2C with Boettger's screening, in a split-valence basis, with 30% exact and 70% non-collinear Slater exchange, whose spin part is scaled where a transition metal's spin would otherwise change. In tests that scaling itself lowered a state by up to 0.14 eV (2% of an ionisation energy), and which states had it isn't recorded. The shift can also miss much of a degenerate level's lowering, which matters most in small radicals of heavy metals. Adiabatic values and thresholds are for 0 K, with the same unscaled zero-point energies. Vertical ones have none. An affinity is positive where the anion lies below the neutral.", "neutrals_whose_search_was_refined_in_PBE0-D3(BJ)_in_dft": ["IrCl3"]}, "checks_against_measurements": ["On 24 measured vertical ionisation energies of transition metals' compounds (d⁰ and d¹⁰ halides and oxides, metallocenes and two carbonyls), ωB97M-V is off by a mean of 0.22 eV (2.3%), which passes the limit of 5% that was set beforehand, as do its trends. It had no case like this one, so this counts as unchecked.", "On 23 measured adiabatic ionisation energies of transition metals' compounds (small oxides, carbonyls, Cp compounds and three monofluorides), ωB97M-V is off by a mean of 0.22 eV (2.9%), which passes the limit of 5% that was set beforehand, as do its trends. It had no case like this one, so this counts as unchecked.", "On 36 measured adiabatic electron affinities of transition metals' compounds (mostly oxides and carbonyls, with only two halides), ωB97M-V is off by a mean of 0.20 eV (9.8%), which passes the limit of 12% that was set beforehand, as do its trends. It had no case like this one, so this counts as unchecked.", "On 14 measured vertical detachment energies (two thirds of them of metal halides' closed-shell anions), ωB97M-V is off by a mean of 0.13 eV (2.7%), but that is too few to judge. It gave no value for 1 more. Its mean signed error is -2.0%, and its largest is 0.22 eV. Its differences between related molecules are 17% off, and 5 of the 5 that are clearly not zero have the right sign. The other methods' mean errors are PBE0-D3(BJ) 11.1% on 14, r²SCAN-D4 15.0% on 14, B2GP-PLYP-D3(BJ) 5.4% on 14, CCSD(T) 1.2% on 14.", "On 16 measured thresholds of dissociative ionisation (of halomethanes, three hydrides and three carbonyls), ωB97M-V is off by a mean of 0.25 eV (2.1%), which passes the limit of 3% that was set beforehand, as do its trends. It had no case like this one, so this counts as unchecked.", "Vertical affinities and the other thresholds have no check of their own."], "check_of_the_search": "120 of these molecules, of up to 25 atoms, were drawn at random and calculated again from other starts, with twice the search. Of 63 main-group ones, 59 kept their ionisation energies and adiabatic affinity within 0.05 eV (about 0.5% of an ionisation energy), and in 1 a value changed by over 0.2 eV or only one search found the ion. Of 57 with a transition metal, 54 kept their ionisation energies and adiabatic affinity within 0.05 eV (about 0.5% of an ionisation energy), and in none a value changed by over 0.2 eV or only one search found the ion.", "check_in_a_second_code": "Psi4 1.11 repeated ωB97M-V's single points for 56 small molecules drawn at random, from its own first guess and with no search for the electronic state. Of 99 adiabatic ionisation energies and affinities, 88 agree within 0.02 eV (about 0.2% of an ionisation energy, or 1% of an affinity), and 9 differ by over 0.1 eV. In 8 of those Psi4's total energies are the higher, as they would be if it stopped in a higher state. The median difference is 0.3 meV. ", "doubts": ["Some of these results are doubtful; see the notes after them."], "ionisation": {"vertical_ionisation_energy": {"eV": {"ωB97M-V": 10.36, "PBE0-D3(BJ)": 10.08, "r²SCAN-D4": 9.9, "B2GP-PLYP-D3(BJ)": 10.15, "CCSD(T)": 10.24}, "agreement": "They agree on its sign, and span 0.46 eV (4% of ωB97M-V's).", "of_which_eV": {"spin–orbit": -0.05}}, "adiabatic_ionisation_energy": {"eV": {"ωB97M-V": 9.24, "PBE0-D3(BJ)": 9.13, "r²SCAN-D4": 9.03, "B2GP-PLYP-D3(BJ)": 8.9, "CCSD(T)": 9.15}, "agreement": "They agree on its sign, and span 0.34 eV (4% of ωB97M-V's).", "of_which_eV": {"zero-point": 0.0, "spin–orbit": -0.1}}, "the_ion's_relaxation_from_the_neutral's_structure_in_ωB97M-V_eV": -1.08, "the_orbital_that_is_emptied_in_ωB97M-V": {"percent_on": {"Ir 5d": 46, "Cl 3p": 28, "Br 4p": 20, "Ir 6s": 6}, "rms_radius_Å": 1.9, "without_that_electron_it_is_a": "quintet"}}, "attachment": {"vertical_electron_affinity": {"eV": {"ωB97M-V": 4.54, "PBE0-D3(BJ)": 4.17, "r²SCAN-D4": 3.9, "B2GP-PLYP-D3(BJ)": 4.22, "CCSD(T)": 4.38}, "agreement": "They agree on its sign, and span 0.64 eV (14% of ωB97M-V's).", "of_which_eV": {"spin–orbit": 0.07}}, "adiabatic_electron_affinity": {"eV": {"ωB97M-V": 4.79, "PBE0-D3(BJ)": 4.38, "r²SCAN-D4": 4.13, "B2GP-PLYP-D3(BJ)": 4.44, "CCSD(T)": 4.63}, "agreement": "They agree on its sign, and span 0.66 eV (14% of ωB97M-V's).", "of_which_eV": {"zero-point": 0.01, "spin–orbit": 0.14}}, "anion's_vertical_detachment_energy": {"eV": {"ωB97M-V": 4.91, "PBE0-D3(BJ)": 4.48, "r²SCAN-D4": 4.17, "B2GP-PLYP-D3(BJ)": 4.53, "CCSD(T)": 4.69}, "agreement": "They agree on its sign, and span 0.74 eV (15% of ωB97M-V's).", "of_which_eV": {"spin–orbit": 0.14}}, "the_ion's_relaxation_from_the_neutral's_structure_in_ωB97M-V_eV": -0.18, "the_extra_electron's_orbital_in_the_relaxed_anion_in_ωB97M-V": {"percent_on": {"Ir 5d": 64, "Cl 3p": 26, "Br 4p": 9}, "rms_radius_Å": 1.8, "without_that_electron_it_is_a": "quartet"}}, "breaking": {"a_threshold_is": "The least energy that an electron has to bring, for two parts at rest in their lowest forms. An ion can appear later than that, since no barrier or rate of breaking is calculated, and attachment happens only at the molecule's resonances, which aren't calculated either. A negative threshold means that the step gives out energy. To break a bond into neutrals or an ion pair, an electron usually has to excite the molecule first, which can take several eV more than the energy given. Only the breaks that are listed were calculated, and another, such as one within a ligand or the loss of H2 or HX, may need less.", "breaks": [{"parts": [{"species": "IrCl2Br", "name": "bromodichloroiridium", "spins": {"IrCl2Br": "triplet", "IrCl2Br⁺": "quartet", "IrCl2Br⁻": "doublet"}, "in_ωB97M-V_eV": {"adiabatic ionisation energy": 9.59, "adiabatic electron affinity": 3.54}}, {"species": "Cl", "name": "chlorine atom", "spins": {"Cl": "doublet", "Cl⁺": "triplet", "Cl⁻": "singlet"}, "in_ωB97M-V_eV": {"adiabatic ionisation energy": 12.99, "adiabatic electron affinity": 3.59}}], "thresholds": [{"bond dissociation energy at 0 K": "IrCl3Br → IrCl2Br + Cl", "eV": {"ωB97M-V": 2.06, "PBE0-D3(BJ)": 2.32, "r²SCAN-D4": 2.59, "B2GP-PLYP-D3(BJ)": 2.22, "CCSD(T)": 2.1}, "agreement": "They agree on its sign, and span 0.53 eV (26% of ωB97M-V's).", "of_which_eV": {"zero-point": -0.04, "spin–orbit": -0.16}}, {"dissociative ionisation": "e⁻ + IrCl3Br → IrCl2Br⁺ + Cl + 2 e⁻", "eV": {"ωB97M-V": 11.65, "PBE0-D3(BJ)": 11.66, "r²SCAN-D4": 11.72, "B2GP-PLYP-D3(BJ)": 11.5, "CCSD(T)": 11.58}, "agreement": "They agree on its sign, and span 0.22 eV (2% of ωB97M-V's).", "of_which_eV": {"zero-point": -0.03, "spin–orbit": -0.06}, "dissociation_energy_of_IrCl3Br⁺_into_these_in_ωB97M-V_eV": 2.41}, {"dissociative ionisation": "e⁻ + IrCl3Br → IrCl2Br + Cl⁺ + 2 e⁻", "eV": {"ωB97M-V": 15.04, "PBE0-D3(BJ)": 15.29, "r²SCAN-D4": 15.62, "B2GP-PLYP-D3(BJ)": 15.1, "CCSD(T)": 15.0}, "agreement": "They agree on its sign, and span 0.62 eV (4% of ωB97M-V's).", "of_which_eV": {"zero-point": -0.04, "spin–orbit": -0.13}, "dissociation_energy_of_IrCl3Br⁺_into_these_in_ωB97M-V_eV": 5.8}, {"dissociative attachment": "e⁻ + IrCl3Br → IrCl2Br⁻ + Cl", "eV": {"ωB97M-V": -1.48, "PBE0-D3(BJ)": -0.94, "r²SCAN-D4": -0.5, "B2GP-PLYP-D3(BJ)": -1.12, "CCSD(T)": -1.34}, "agreement": "They agree on its sign, and span 0.98 eV (66% of ωB97M-V's).", "of_which_eV": {"zero-point": -0.05, "spin–orbit": -0.18}, "dissociation_energy_of_IrCl3Br⁻_into_these_in_ωB97M-V_eV": 3.31}, {"dissociative attachment": "e⁻ + IrCl3Br → IrCl2Br + Cl⁻", "eV": {"ωB97M-V": -1.53, "PBE0-D3(BJ)": -1.2, "r²SCAN-D4": -0.98, "B2GP-PLYP-D3(BJ)": -1.29, "CCSD(T)": -1.42}, "agreement": "They agree on its sign, and span 0.55 eV (36% of ωB97M-V's).", "of_which_eV": {"zero-point": -0.04, "spin–orbit": -0.12}, "dissociation_energy_of_IrCl3Br⁻_into_these_in_ωB97M-V_eV": 3.26}, {"ion pair": "e⁻ + IrCl3Br → IrCl2Br⁺ + Cl⁻ + e⁻", "eV": {"ωB97M-V": 8.06, "PBE0-D3(BJ)": 8.14, "r²SCAN-D4": 8.15, "B2GP-PLYP-D3(BJ)": 7.99, "CCSD(T)": 8.06}, "agreement": "They agree on its sign, and span 0.16 eV (2% of ωB97M-V's).", "of_which_eV": {"zero-point": -0.03, "spin–orbit": -0.02}}]}, {"parts": [{"species": "IrCl3", "name": "iridium trichloride", "spins": {"IrCl3": "triplet", "IrCl3⁺": "doublet", "IrCl3⁻": "doublet"}, "in_ωB97M-V_eV": {"adiabatic ionisation energy": 9.59, "adiabatic electron affinity": 3.55}}, {"species": "Br", "name": "bromine atom", "spins": {"Br": "doublet", "Br⁺": "triplet", "Br⁻": "singlet"}, "in_ωB97M-V_eV": {"adiabatic ionisation energy": 11.71, "adiabatic electron affinity": 3.23}}], "thresholds": [{"bond dissociation energy at 0 K": "IrCl3Br → IrCl3 + Br", "eV": {"ωB97M-V": 1.52, "PBE0-D3(BJ)": 1.88, "r²SCAN-D4": 2.15, "B2GP-PLYP-D3(BJ)": 1.83, "CCSD(T)": 1.67}, "agreement": "They agree on its sign, and span 0.63 eV (41% of ωB97M-V's).", "of_which_eV": {"zero-point": -0.03, "spin–orbit": -0.29}}, {"dissociative ionisation": "e⁻ + IrCl3Br → IrCl3⁺ + Br + 2 e⁻", "eV": {"ωB97M-V": 11.11, "PBE0-D3(BJ)": 11.27, "r²SCAN-D4": 11.34, "B2GP-PLYP-D3(BJ)": 11.09, "CCSD(T)": 11.1}, "agreement": "They agree on its sign, and span 0.25 eV (2% of ωB97M-V's).", "of_which_eV": {"zero-point": -0.03, "spin–orbit": -0.32}, "dissociation_energy_of_IrCl3Br⁺_into_these_in_ωB97M-V_eV": 1.87}, {"dissociative ionisation": "e⁻ + IrCl3Br → IrCl3 + Br⁺ + 2 e⁻", "eV": {"ωB97M-V": 13.23, "PBE0-D3(BJ)": 13.63, "r²SCAN-D4": 13.96, "B2GP-PLYP-D3(BJ)": 13.5, "CCSD(T)": 13.35}, "agreement": "They agree on its sign, and span 0.73 eV (6% of ωB97M-V's).", "of_which_eV": {"zero-point": -0.03, "spin–orbit": -0.34}, "dissociation_energy_of_IrCl3Br⁺_into_these_in_ωB97M-V_eV": 3.99}, {"dissociative attachment": "e⁻ + IrCl3Br → IrCl3⁻ + Br", "eV": {"ωB97M-V": -2.03, "PBE0-D3(BJ)": -1.39, "r²SCAN-D4": -0.95, "B2GP-PLYP-D3(BJ)": -1.53, "CCSD(T)": -1.78}, "agreement": "They agree on its sign, and span 1.08 eV (53% of ωB97M-V's).", "of_which_eV": {"zero-point": -0.04, "spin–orbit": -0.32}, "dissociation_energy_of_IrCl3Br⁻_into_these_in_ωB97M-V_eV": 2.76}, {"dissociative attachment": "e⁻ + IrCl3Br → IrCl3 + Br⁻", "eV": {"ωB97M-V": -1.71, "PBE0-D3(BJ)": -1.38, "r²SCAN-D4": -1.18, "B2GP-PLYP-D3(BJ)": -1.4, "CCSD(T)": -1.59}, "agreement": "They agree on its sign, and span 0.53 eV (31% of ωB97M-V's).", "of_which_eV": {"zero-point": -0.03, "spin–orbit": -0.13}, "dissociation_energy_of_IrCl3Br⁻_into_these_in_ωB97M-V_eV": 3.09}, {"ion pair": "e⁻ + IrCl3Br → IrCl3⁺ + Br⁻ + e⁻", "eV": {"ωB97M-V": 7.88, "PBE0-D3(BJ)": 8.0, "r²SCAN-D4": 8.01, "B2GP-PLYP-D3(BJ)": 7.86, "CCSD(T)": 7.84}, "agreement": "They agree on its sign, and span 0.17 eV (2% of ωB97M-V's).", "of_which_eV": {"zero-point": -0.03, "spin–orbit": -0.16}}]}], "notes": ["In ωB97M-V the lowest dissociative ionisation here is e⁻ + IrCl3Br → IrCl3⁺ + Br + 2 e⁻, at 11.11 eV. It's the lowest in the other methods too.", "In ωB97M-V the lowest dissociative attachment here is e⁻ + IrCl3Br → IrCl3⁻ + Br, at -2.03 eV. Another is lower in r²SCAN-D4."]}, "structures": [{"species": "IrCl3Br", "spin": "quartet", "⟨S²⟩_in_ωB97M-V": 3.77, "spins_relaxed": ["doublet", "quartet", "sextet"], "electronic_energies_of_other_low_spins_over_this_one_eV": {"doublet": {"ωB97M-V": 0.04, "PBE0-D3(BJ)": 0.18, "r²SCAN-D4": 0.31, "B2GP-PLYP-D3(BJ)": 0.06}}, "starts_relaxed": {"by the learned potential": 42, "by DFT": 17}, "in_ωB97X-D3(BJ)": {"parts": [{"part": "Ir", "count": 1, "Hirshfeld_charge_e": 0.34, "Hirshfeld_spin": 1.88}, {"part": "Cl", "count": 3, "distances_Å": {"Ir–Cl": 2.213}, "Hirshfeld_charge_e": -0.09, "Hirshfeld_spin": 0.28}, {"part": "Br", "count": 1, "distances_Å": {"Ir–Br": 2.347}, "Hirshfeld_charge_e": -0.05, "Hirshfeld_spin": 0.3}], "angles_degrees": {"Br–Ir–Cl": [92, 159], "Cl–Ir–Cl": [92, 161]}, "zero_point_energy_eV": 0.128, "harmonic_wavenumbers_cm⁻¹": "42 115 125 150 184 260 369 406 412", "atoms_Å": "Ir 0.000 0.000 0.000; Cl -1.367 1.296 -1.162; Cl -0.486 1.071 1.885; Cl 1.863 -0.818 0.872; Br -0.053 -1.667 -1.652"}}, {"species": "IrCl3Br⁺", "spin": "singlet", "spins_relaxed": ["singlet", "triplet", "quintet"], "electronic_energies_of_other_low_spins_over_this_one_eV": {"triplet": {"ωB97M-V": 0.45, "PBE0-D3(BJ)": 0.39, "r²SCAN-D4": 0.4, "B2GP-PLYP-D3(BJ)": 0.44}}, "starts_relaxed": {"by the learned potential": 48, "by DFT": 27}, "in_ωB97X-D3(BJ)": {"parts": [{"part": "Ir", "count": 1, "Hirshfeld_charge_e": 0.48}, {"part": "Cl", "count": 3, "distances_Å": {"Ir–Cl": 2.143}, "Hirshfeld_charge_e": 0.11}, {"part": "Br", "count": 1, "distances_Å": {"Ir–Br": 2.286}, "Hirshfeld_charge_e": 0.18}], "angles_degrees": {"Br–Ir–Cl": [106], "Cl–Ir–Cl": [113]}, "zero_point_energy_eV": 0.129, "harmonic_wavenumbers_cm⁻¹": "64 66 68 96 98 307 457 464 465", "atoms_Å": "Ir 0.000 0.000 0.000; Cl -0.061 1.572 -1.455; Cl -1.182 0.418 1.738; Cl 1.999 -0.603 0.486; Br -0.980 -1.806 -1.003"}}, {"species": "IrCl3Br⁻", "spin": "triplet", "⟨S²⟩_in_ωB97M-V": 2.01, "spins_relaxed": ["singlet", "triplet", "quintet"], "electronic_energies_of_other_low_spins_over_this_one_eV": {"singlet": {"ωB97M-V": 0.3, "PBE0-D3(BJ)": 0.27, "r²SCAN-D4": 0.22, "B2GP-PLYP-D3(BJ)": 0.29, "note": "This is a mixture of spins (⟨S²⟩ is 1.01 in ωB97M-V), so the pure singlet's gap may differ much. It's probably about twice as large."}}, "starts_relaxed": {"by the learned potential": 66, "by DFT": 21}, "in_ωB97X-D3(BJ)": {"parts": [{"part": "Ir", "count": 1, "Hirshfeld_charge_e": 0.17, "Hirshfeld_spin": 1.52}, {"part": "Cl", "count": 3, "distances_Å": {"Ir–Cl": 2.272}, "Hirshfeld_charge_e": -0.29, "Hirshfeld_spin": 0.12}, {"part": "Br", "count": 1, "distances_Å": {"Ir–Br": 2.402}, "Hirshfeld_charge_e": -0.28, "Hirshfeld_spin": 0.12}], "angles_degrees": {"Br–Ir–Cl": [90, 179], "Cl–Ir–Cl": [90, 179]}, "zero_point_energy_eV": 0.12, "harmonic_wavenumbers_cm⁻¹": "20 98 132 170 173 252 353 364 367", "atoms_Å": "Ir 0.000 0.000 0.000; Cl -1.644 1.139 -1.077; Cl -0.355 1.261 1.861; Cl 1.625 -1.147 1.098; Br 0.397 -1.311 -1.973"}}], "notes_on_the_results": {"doubts": ["The spin–orbit shift, which is only rough for a transition metal's ions, is 0.34 eV for e⁻ + IrCl3Br → IrCl3 + Br⁺ + 2 e⁻ (and over 0.3 eV for 2 more thresholds).", "The doublet of IrCl3Br lies too close to its quartet to be sure of its spin.", "The methods disagree on the spin of IrCl2Br⁺: the doublet is lower in B2GP-PLYP-D3(BJ), by up to 0.04 eV. The relaxed IrCl2Br⁺ is taken as the quartet in every method.", "The quartet of IrCl2Br⁻ lies too close to its doublet to be sure of its spin.", "The quartet of IrCl3⁺ lies too close to its doublet to be sure of its spin.", "The quartet of IrCl3⁻ lies too close to its doublet to be sure of its spin."]}, "run_times": ["search over shapes, conformers and spins, with the learned potential OrbMol-v2, 2 runs (4 to 5 atoms): 19 to 25 s each on 4 vCPUs (AMD EPYC).", "ωB97X-D3(BJ) relaxations of a neutral species, with its vibrations, and its single points in four functionals and with spin–orbit coupling, and its ions at that structure, its Hartree–Fock orbitals and its dipole in small fields, in PySCF, 2 runs (4 to 5 atoms): 1,280 to 2,608 s each on 8 vCPUs (AMD EPYC).", "CCSD(T) in a quadruple-zeta basis, in PySCF, 18 runs (4 to 5 atoms): 441 to 8,682 s each on 16 vCPUs (AMD EPYC, Intel Xeon).", "search over the ions' shapes, conformers and spins, with the learned potential OrbMol-v2, 3 runs (4 to 5 atoms): 23 to 49 s each on 4 vCPUs (AMD EPYC).", "ωB97X-D3(BJ) relaxations of a cation, with its vibrations, and its single points in four functionals and with spin–orbit coupling, in PySCF, 2 runs (4 to 5 atoms): 1,220 to 3,232 s each on 8 vCPUs (AMD EPYC).", "ωB97X-D3(BJ) relaxations of an anion, with its vibrations, and its single points in four functionals and with spin–orbit coupling, in PySCF, 2 runs (4 to 5 atoms): 1,691 to 2,053 s each on 8 vCPUs (AMD EPYC).", "ωB97X-D3(BJ) relaxations of a neutral species, with its vibrations, and its single points in four functionals and with spin–orbit coupling, and its ions at that structure, its Hartree–Fock orbitals and its dipole in small fields, in PySCF, 3 runs (1 to 4 atoms): 18 to 1,928 s each on 4 vCPUs (AMD EPYC).", "CCSD(T) in a quadruple-zeta basis, in PySCF, 6 runs (1 atoms): 6 to 16 s each on 4 vCPUs (AMD EPYC).", "ωB97X-D3(BJ) relaxations of a cation, with its vibrations, and its single points in four functionals and with spin–orbit coupling, in PySCF, 3 runs (1 to 4 atoms): 14 to 1,281 s each on 4 vCPUs (AMD EPYC).", "ωB97X-D3(BJ) relaxations of an anion, with its vibrations, and its single points in four functionals and with spin–orbit coupling, in PySCF, 3 runs (1 to 4 atoms): 13 to 1,431 s each on 4 vCPUs (AMD EPYC)."]}